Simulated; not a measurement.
{"material": "amorphous Hf₅₁Zr₃₉Ti₁₀ oxide", "family": "amorphous high-κ oxides", "design": {"base": "Hf", "second": "Ti", "second_percent": 10, "third": "Zr", "third_percent": 39, "fourth": null, "fourth_percent": 0, "nitrogen": 0}, "nominal_atomic_percent": {"Hf": 17.0, "O": 66.67, "Ti": 3.33, "Zr": 13.0}, "method": "One cell of this glass, which learned potentials quenched from the melt and DFT then relaxed. One cell's values scatter about the glass's. Springs kept the hot anions from pairing. So fast a quench leaves more disorder than a real glass has, and the composition may really crystallise or unmix. VASP then calculated the cells in r²SCAN+rVV10 at one k-point, without spin. A cell counts as relaxed if no force is over 0.15 eV/Å. A learned potential proposes how the ions follow a strain or a field, and directions in which it slides are pinned. That can leave one cell's modulus a fifth too high. The moduli are Voigt's averages, an upper bound. Neighbours are counted within 1.32 times the cation's usual distance to its three nearest anions, and their means are over the cations. The mean bond length averages each kind of bond's median. The formation energy is from the elements' crystals and molecules, whose runs had their own cutoff and k-meshes, with no correction. The electrons' responses are plain r²SCAN's. The spectrum is of independent electrons on a finer mesh, with the empty bands raised by HSE06's shift. Tauc's line is fitted where α is 30,000 to 200,000 per cm, and no gap is given where it ends well below the cells' lowest transitions. The index is at 633 nm, from ε∞ in a finite field, with that spectrum's dispersion.", "check_against_measurements": {"summary": "Against measurements on dense films and bulk glasses of oxides and oxynitrides, this method's mean error, and its root-mean-square error in a change, were: density 1% low and 5% (45 cases); Young's modulus 18% low and 21% (29 cases); index 1% high and 3% (34 cases); dielectric constant κ 3% low and 37% (76 cases); Tauc gap 13% low and 23% (31 cases, and 1 with no value). Over amorphous materials of all sorts, they were 1% high and 2% for 50 bond lengths, and 1% high and 13% for 53 coordination numbers. No formation energy or thermal conductivity was compared.", "properties": {"density": {"bar": "met", "least_change_taken_as_resolved": "12%"}, "Young's modulus": {"bar": "missed, with an error in a change of 21% (23% among films), against a bar of 11% and 64% for predicting no change", "least_change_taken_as_resolved": "26%"}, "refractive index": {"bar": "missed, with an error in a change of 4.1% among films, against a bar of 3.5% and 19% for predicting no change", "least_change_taken_as_resolved": "7%"}, "dielectric constant κ": {"bar": "missed, with an error in a change of 37% (45% among films), against a bar of 15% and 90% for predicting no change", "least_change_taken_as_resolved": "57%"}, "Tauc gap": {"bar": "missed, with an error in a change of 23%, against a bar of 9% and 39% for predicting no change", "least_change_taken_as_resolved": "26%"}, "mean bond length": {"bar": "missed, with an error in a change of 2.7% among films, against a bar of 2% and 22% for predicting no change", "least_change_taken_as_resolved": "4%"}, "mean coordination number": {"bar": "missed, with an error in a change of 13% (15% among films), against a bar of 10% and 69% for predicting no change", "least_change_taken_as_resolved": "17%"}}}, "known_limit": "In the comparison with measurements, five of nine films with much La or Zr had a calculated κ of 1.6 to 1.8 times the measured one, though two of LaLuO₃ had a third too little. So a rise in κ that comes from adding either may not be real.", "atoms_in_the_cell": {"Hf": 17, "O": 68, "Ti": 4, "Zr": 13}, "density_g_per_cm3": 7.067, "youngs_modulus_gpa": 142.848, "mean_coordination": 6.235, "mean_bond_length_angstrom": 2.102, "formation_energy_ev_per_atom": -3.641, "bulk_modulus_gpa": 124.421, "shear_modulus_gpa": 54.578, "failures": [], "structure_from_the_learned_potential": {"cubic_cell_side_angstrom": 10.903, "positions_angstrom": {"Hf": [[2.806, 7.988, 6.842], [0.219, 5.904, 7.273], [9.119, 3.746, 1.903], [1.998, 10.402, 9.277], [4.144, 9.59, 4.443], [2.879, 1.857, 4.629], [10.43, 6.672, 3.145], [1.679, 2.838, 7.541], [0.538, 0.017, 6.235], [9.049, 10.001, 8.897], [8.021, 6.43, 5.982], [1.372, 10.198, 2.988], [6.986, 0.548, 0.188], [5.494, 5.655, 7.954], [8.491, 6.547, 9.311], [6.135, 5.868, 3.15], [0.989, 1.874, 1.149]], "O": [[10.327, 2.974, 0.418], [7.348, 9.958, 7.782], [1.861, 0.724, 10.783], [10.742, 10.357, 4.331], [1.006, 1.06, 8.08], [1.233, 6.895, 5.903], [4.524, 0.802, 4.244], [7.602, 2.772, 0.37], [3.622, 3.759, 4.666], [3.651, 8.666, 8.784], [6.031, 9.706, 10.42], [4.869, 4.388, 0.986], [7.526, 5.084, 8.048], [8.697, 0.504, 10.141], [9.304, 8.045, 2.013], [3.127, 7.86, 4.751], [3.868, 6.154, 6.613], [6.696, 2.039, 5.106], [9.345, 1.788, 5.234], [2.303, 10.607, 4.848], [0.988, 1.955, 5.57], [7.979, 10.609, 4.508], [10.537, 6.778, 10.13], [5.637, 3.659, 3.258], [9.235, 7.515, 4.596], [9.408, 7.08, 7.584], [8.215, 2.232, 7.749], [10.577, 2.56, 2.991], [9.015, 4.745, 10.046], [3.084, 3.091, 8.975], [8.647, 8.462, 10.177], [2.082, 1.289, 2.784], [10.311, 5.458, 1.489], [10.893, 9.764, 9.64], [9.583, 4.912, 6.261], [6.561, 7.158, 7.116], [5.667, 1.444, 1.569], [5.867, 9.669, 3.447], [7.989, 2.2, 2.802], [9.652, 10.643, 7.034], [6.628, 7.539, 1.856], [1.89, 3.576, 0.482], [5.577, 3.899, 9.352], [1.678, 7.006, 8.403], [0.664, 4.38, 8.63], [1.843, 8.71, 10.785], [6.795, 4.989, 5.027], [5.298, 3.824, 6.91], [3.298, 2.02, 6.636], [7.385, 4.855, 1.886], [3.174, 9.288, 2.589], [5.735, 0.742, 6.992], [9.554, 4.828, 3.707], [0.835, 8.229, 2.249], [6.197, 1.446, 9.493], [1.571, 9.573, 7.275], [4.209, 7.58, 0.533], [3.962, 5.964, 9.282], [2.154, 6.041, 0.282], [4.145, 6.174, 3.159], [1.225, 4.364, 6.043], [6.798, 7.318, 4.382], [4.467, 9.264, 6.43], [10.803, 0.079, 1.779], [1.497, 5.998, 3.297], [3.839, 0.34, 8.798], [7.862, 10.611, 2.01], [6.485, 6.776, 9.852]], "Ti": [[5.686, 3.518, 5.133], [6.177, 3.31, 1.543], [5.944, 7.965, 0.213], [2.749, 7.366, 9.85]], "Zr": [[0.251, 4.799, 10.671], [2.777, 5.672, 4.886], [4.782, 2.169, 8.188], [9.436, 0.764, 3.284], [7.808, 8.722, 3.301], [10.347, 3.476, 5.016], [6.388, 0.785, 3.404], [10.595, 8.461, 0.29], [7.622, 3.348, 9.243], [2.777, 7.316, 2.074], [3.554, 4.408, 10.473], [5.333, 9.991, 8.148], [7.808, 0.778, 6.474]]}}, "structure_relaxed_by_dft": {"cubic_cell_side_angstrom": 10.892, "positions_angstrom": {"Hf": [[2.805, 7.985, 6.827], [0.22, 5.912, 7.268], [9.099, 3.755, 1.87], [1.993, 10.395, 9.271], [4.143, 9.588, 4.431], [2.874, 1.848, 4.63], [10.413, 6.661, 3.14], [1.667, 2.838, 7.532], [0.547, 0.016, 6.225], [9.046, 9.985, 8.871], [8.008, 6.428, 5.989], [1.368, 10.184, 2.978], [6.982, 0.529, 0.184], [5.479, 5.642, 7.951], [8.471, 6.54, 9.307], [6.128, 5.859, 3.155], [0.991, 1.886, 1.157]], "O": [[10.325, 2.967, 0.4], [7.344, 9.952, 7.766], [1.858, 0.73, 10.775], [10.731, 10.36, 4.314], [1.003, 1.051, 8.062], [1.226, 6.903, 5.89], [4.517, 0.8, 4.232], [7.601, 2.767, 0.379], [3.616, 3.745, 4.667], [3.67, 8.632, 8.765], [6.035, 9.685, 10.407], [4.859, 4.392, 1.006], [7.53, 5.077, 8.032], [8.687, 0.506, 10.115], [9.29, 8.035, 2.014], [3.126, 7.844, 4.737], [3.868, 6.142, 6.612], [6.69, 2.041, 5.102], [9.339, 1.798, 5.216], [2.299, 10.589, 4.847], [0.987, 1.961, 5.565], [7.973, 10.608, 4.502], [10.519, 6.766, 10.1], [5.642, 3.648, 3.259], [9.227, 7.504, 4.597], [9.397, 7.082, 7.576], [8.226, 2.23, 7.743], [10.57, 2.566, 2.965], [8.983, 4.742, 10.073], [3.066, 3.086, 8.966], [8.634, 8.454, 10.161], [2.078, 1.283, 2.788], [10.309, 5.458, 1.484], [10.883, 9.755, 9.622], [9.577, 4.926, 6.235], [6.556, 7.166, 7.153], [5.666, 1.438, 1.564], [5.872, 9.666, 3.443], [7.981, 2.216, 2.797], [9.644, 10.623, 7.009], [6.617, 7.525, 1.871], [1.897, 3.58, 0.503], [5.568, 3.896, 9.351], [1.684, 6.988, 8.386], [0.646, 4.368, 8.618], [1.842, 8.709, 10.755], [6.768, 4.996, 5.035], [5.295, 3.815, 6.91], [3.292, 2.009, 6.631], [7.37, 4.859, 1.886], [3.175, 9.273, 2.586], [5.733, 0.744, 6.988], [9.511, 4.829, 3.689], [0.835, 8.214, 2.241], [6.192, 1.451, 9.492], [1.575, 9.561, 7.274], [4.204, 7.572, 0.534], [3.952, 5.951, 9.275], [2.154, 6.04, 0.286], [4.142, 6.154, 3.165], [1.231, 4.374, 6.043], [6.783, 7.315, 4.398], [4.453, 9.262, 6.411], [10.794, 0.072, 1.761], [1.488, 5.984, 3.3], [3.834, 0.324, 8.787], [7.865, 10.62, 2.005], [6.472, 6.746, 9.867]], "Ti": [[5.672, 3.514, 5.138], [6.169, 3.3, 1.54], [5.938, 7.948, 0.226], [2.756, 7.362, 9.83]], "Zr": [[0.254, 4.795, 10.653], [2.769, 5.662, 4.886], [4.766, 2.153, 8.181], [9.427, 0.767, 3.264], [7.804, 8.713, 3.315], [10.338, 3.486, 4.991], [6.381, 0.798, 3.401], [10.583, 8.453, 0.285], [7.616, 3.337, 9.239], [2.777, 7.296, 2.079], [3.556, 4.394, 10.469], [5.334, 9.964, 8.133], [7.811, 0.781, 6.46]]}}, "run_times": ["melt and quench on the learned potential PET-MAD-S 1.6 (with VASP's single points, to correct its pressure), 6 runs (99 to 102 atoms): 6,992 to 10,559 s each on 4 vCPUs (AMD EPYC).", "r²SCAN+rVV10 relaxation in VASP, 6 runs (99 to 102 atoms): 496 to 1,968 s each on 16 vCPUs (AMD EPYC, Intel Xeon).", "r²SCAN response to a field in VASP, 4 runs (99 to 102 atoms): 1,335 to 2,331 s each on 16 vCPUs (AMD EPYC).", "r²SCAN+rVV10 force constants in VASP, 4 runs (99 to 102 atoms): 748 to 1,079 s each on 16 vCPUs (AMD EPYC, Intel Xeon).", "r²SCAN+rVV10 elastic constants in VASP, 6 runs (99 to 102 atoms): 990 to 3,731 s each on 16 vCPUs (AMD EPYC).", "HSE06 levels in VASP, 4 runs (99 to 102 atoms): 290 to 341 s each on 16 vCPUs (AMD EPYC, Intel Xeon).", "r²SCAN optical spectrum in VASP, 4 runs (99 to 102 atoms): 870 to 1,063 s each on 16 vCPUs (AMD EPYC)."]}